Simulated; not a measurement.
{"formula": "Ag2Cl3", "space_group": "C2/c", "property": "band gap", "method": {"name": "HSE06, without phonons or spin–orbit coupling", "program": "dft", "known_error": "In our tests HSE06 closed several narrow gaps, of up to 0.3 eV, and an optical one of 0.75 eV. A zero can also be false where the real crystal has a lower symmetry."}, "notes": ["The calculation keeps the crystal's symmetry, so it could miss a gap that needs orbitals or charges to order, or atoms to pair."], "caution": "The crystal's structure or ground state is in some doubt; see the notes after the results.", "structure": {"cell": {"a": 6.735, "b": 10.751, "c": 6.868, "beta": 115.96}, "sites": [["Ag", "4e", 0, 0.2452, 0.25], ["Ag", "4e", 0, 0.5878, 0.25], ["Cl", "4c", 0.25, 0.25, 0], ["Cl", "8f", 0.2487, 0.4197, 0.4951]], "relaxed_in": "r²SCAN+rVV10", "starting_structure": "a calculated one from the Open Quantum Materials Database"}, "values": {"band_gap_eV": 0.0}, "ground_state": {"method": "r²SCAN+rVV10", "program": "dft", "energy_above_hull_meV_per_atom": 6, "band_gap_eV": 0.0, "magnetic_order": "none"}, "notes_on_the_results": {"notes": ["The remaining notes are on the crystal's structure and ground state.", "An estimate puts this formula's other structure higher. It rests on a stored DFT result in the DFT code's r²SCAN, shifted by a fit to the scale of the DFT code's r²SCAN+rVV10. Only the shift depends on a structure that a learned potential relaxed.", "By the formula's charges, there are holes on its Ag or its anions, which r²SCAN+rVV10 may spread too far. So the real crystal may have moments or a gap, as most other salts with such holes do in our calculations."]}, "run_times": {"this_property": ["HSE06 single point with band energies (10 atoms, 84 k-points, bands at 11 k-points): 47 s on 16 vCPUs (Intel Xeon).", "HSE06 single point (10 atoms, 84 k-points): 25 s on 16 vCPUs (Intel Xeon).", "Together these used 19 vCPU-minutes."]}}